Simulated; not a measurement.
{"formula": "Rb2ThPuSe4", "space_group": "P2/m", "property": "magnetic ground state among collinear orders", "method": {"name": "r²SCAN+rVV10", "program": "dft", "known_error": "On compounds of Ce, Yb and the actinides in our tests, it told rightly whether a magnet has a net moment or is an antiferromagnet in 29 of 41, and gave moments to 30 of 43 that have no magnetic order."}, "notes": ["The moments are spins alone, and a site's is that within a sphere whose radius is about 0.4 of its atom's shortest bond.", "A label such as Se2 counts that element's sites, in the structure's order.", "The values with spin–orbit coupling rest on a further run, with no atom moved and the spins started along c. All the others leave it out. A small change in an actinide's spin doesn't show that the coupling matters little.", "A partly filled 5f shell has several states in r²SCAN, and a calculation can end in one that is up to 0.1 eV per atom above the lowest, with another gap and another ranking of the magnetic orders. In our tests, r²SCAN's volumes for metals with moments on plutonium ran from 6% too small to 10% too large.", "The moments on plutonium are the spins alone, without the orbital moment, which opposes the spin and is usually as large or larger. The real moments on plutonium, and their order, may be quite different, and in many such metals they vanish. With five 5f electrons plutonium's real moment is about 1 μB at most, and with six it is zero, so a larger spin here doesn't mean a larger real moment.", "DFT can miss strong correlation in the 5f bands of plutonium, so the real states at the Fermi level may be quite different.", "r²SCAN+rVV10 can give a metal moments that are too large, or that the real one lacks, and can choose the wrong order."], "caution": "Some of these results are doubtful; see the notes after them.", "values": {"magnetic_order": "antiferromagnetic", "kind_of_order_is_decided_in_this_method": false, "net_moment_μB_per_formula_unit": 0.0, "site_moments_μB": {"Th": [0.11, -0.11], "Pu": [5.21, -5.21], "Se2": [0.04, -0.04]}, "with_spin_orbit": {"sizes_of_spin_moments_μB": {"Pu": 5.01}}, "without_it_on_the_same_k_points": {"sizes_of_spin_moments_μB": {"Pu": 5.21}}, "list_of_orders": [{"order": "the ground state's order (spins opposed in none of the Pu–Pu pairs at 4.32 Å, none at 7.49 Å and all at 8.30 Å)", "energy_meV_per_magnetic_atom": -4.1}, {"order": "parallel spins", "energy_meV_per_magnetic_atom": 0}, {"order": "spins opposed in none of the Pu–Pu pairs at 4.32 Å, all at 7.49 Å and none at 8.30 Å", "energy_meV_per_magnetic_atom": 3.3}, {"order": "spins opposed in none of the Pu–Pu pairs at 4.32 Å, all at 7.49 Å and all at 8.30 Å", "energy_meV_per_magnetic_atom": 4.1}, {"order": "spins opposed in all of the Pu–Pu pairs at 4.32 Å, all at 7.49 Å and all at 8.30 Å", "energy_meV_per_magnetic_atom": 35}]}, "structure": {"cell": {"a": 7.492, "b": 4.321, "c": 8.296, "beta": 107.38}, "sites": [["Rb", "1a", 0, 0, 0], ["Rb", "1e", 0.5, 0.5, 0], ["Th", "1f", 0, 0.5, 0.5], ["Pu", "1g", 0.5, 0, 0.5], ["Se", "2m", 0.2299, 0, 0.7044], ["Se", "2n", 0.2578, 0.5, 0.2974]], "relaxed_in": "r²SCAN+rVV10", "starting_structure": "a calculated one from the Alexandria database"}, "ground_state": {"method": "r²SCAN+rVV10", "program": "dft", "energy_above_hull_meV_per_atom": 24}, "notes_on_the_results": {"notes": ["By their coarse meshes of k-points, the list's energies can be several meV off.", "The magnetic order is undecided, since the lowest states are too close to rank with confidence. One of them has a net moment of 6.0 μB per formula unit, and the values are for another. Spins are parallel out to 7.49 Å, and opposed in all of the Pu–Pu pairs at 8.30 Å and in none at 8.65 Å. The spins form alternating (001) layers, 7.9 Å apart.", "This is the lowest state found from nine collinear starts. The list's distances and energies, per Pu, are from rougher runs with fewer k-points, on the structure relaxed from parallel spins. With the full k-points, and relaxed only where that promised a gain, this state lies 3.3 meV per Pu below parallel spins. Relaxing this order promised next to no gain, so its structure is the one to which the parallel start relaxed. The list leaves out further states, from +35 up.", "Spin–orbit coupling takes the ground state's density of states at the Fermi level from 0.33 to 0.67 per eV per atom. So large a change may come from a sharp peak, and is then unreliable."]}}